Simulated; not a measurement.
{"material": "amorphous In₆₈Ga₃₂ oxide", "nominal_atomic_percent": {"Ga": 12.8, "In": 27.2, "O": 60.0}, "how_its_cells_were_made": "The learned potential PET-MAD-S 1.6 cooled 6 melts of about 100 atoms (starting temperature 3200 to 3800 K) at 72 to 250 K/ps, with its pressure corrected to DFT's, to 45% of their starting temperature, and then to 300 K in a few ps. VASP, in r²SCAN+rVV10 without spin, then relaxed each glass's atoms and volume at 0 K. Springs kept the hot anions from pairing. So fast a quench leaves more disorder than a real glass has, and the composition may really crystallise or unmix.", "cell": "Number 6 of 6. One cell's values scatter about the glass's.", "atoms_in_the_cell": {"Ga": 13, "In": 27, "O": 60}, "structure": {"method": "A learned potential's quench, last relaxed in r²SCAN+rVV10 by our DFT code.", "cubic_cell_side_angstrom": 10.991, "positions_angstrom": {"Ga": [[10.34, 5.21, 9.17], [4.67, 6.45, 0.86], [9.74, 2.3, 4.8], [9.74, 5.32, 3.72], [6.25, 3.84, 0.55], [7.55, 5.58, 7.52], [7.21, 6.96, 2.61], [10.27, 6.96, 0.82], [6.98, 4.48, 4.5], [8.26, 10.14, 2.84], [0.72, 2.05, 9.82], [8.26, 10.97, 7.11], [7.2, 2.62, 6.64]], "In": [[8.78, 9.83, 10.27], [3.51, 4.3, 9.82], [2.56, 2.2, 6.87], [2.45, 10.52, 8.86], [4.44, 3.32, 3.63], [1.57, 7.32, 8.98], [0.58, 8.63, 3.48], [2.77, 0.39, 3.52], [7.66, 2.16, 2.54], [6.16, 8.08, 6.68], [4.97, 9.08, 9.76], [0.85, 5.8, 6.04], [5.45, 1.75, 8.81], [2.15, 9.34, 1.0], [3.74, 6.48, 3.96], [0.65, 10.81, 6.45], [6.01, 0.36, 5.05], [3.53, 1.29, 0.46], [8.72, 2.34, 9.68], [10.71, 0.97, 1.72], [4.02, 5.26, 6.84], [3.25, 9.02, 6.05], [7.59, 6.92, 10.29], [1.4, 4.56, 1.34], [9.21, 8.38, 5.63], [4.92, 9.08, 2.77], [1.46, 3.26, 4.21]], "O": [[2.7, 6.81, 5.82], [1.12, 1.28, 8.19], [7.98, 6.07, 4.01], [8.48, 5.42, 9.12], [3.16, 2.07, 4.83], [10.45, 3.39, 9.08], [5.09, 4.93, 4.91], [2.98, 0.13, 6.88], [9.83, 9.96, 6.9], [4.91, 2.84, 10.68], [7.03, 8.75, 9.53], [2.2, 4.16, 6.21], [0.09, 6.27, 7.88], [5.79, 6.11, 7.64], [6.29, 0.96, 7.05], [10.72, 4.29, 4.95], [3.19, 5.48, 0.55], [3.45, 2.07, 2.31], [10.28, 1.37, 10.73], [2.0, 3.11, 10.66], [8.3, 0.35, 8.94], [1.62, 9.75, 4.9], [5.12, 8.19, 0.6], [9.37, 1.15, 3.32], [6.28, 2.55, 4.87], [8.73, 1.63, 6.24], [3.01, 5.86, 8.6], [1.13, 10.65, 2.45], [8.36, 6.62, 1.22], [2.93, 8.09, 2.8], [10.71, 5.64, 2.19], [4.07, 3.18, 8.01], [4.59, 8.9, 7.73], [6.98, 8.75, 2.83], [6.15, 3.72, 2.42], [0.41, 8.26, 1.45], [10.68, 7.03, 4.75], [3.82, 10.48, 1.63], [4.34, 10.39, 4.43], [2.69, 4.73, 3.24], [8.94, 10.57, 1.19], [0.46, 1.64, 5.29], [4.45, 0.19, 9.73], [9.6, 7.94, 10.27], [7.75, 4.35, 6.23], [4.93, 7.97, 4.99], [1.8, 0.33, 10.7], [6.81, 0.34, 3.09], [5.96, 5.5, 10.81], [8.62, 3.61, 3.78], [0.61, 2.84, 2.32], [7.1, 3.01, 8.52], [7.74, 2.78, 0.49], [5.41, 6.44, 2.56], [0.37, 5.88, 10.6], [2.74, 8.67, 10.1], [9.56, 9.3, 3.83], [7.32, 9.8, 5.93], [8.07, 7.24, 6.85], [1.52, 9.02, 7.67]]}}, "density": {"method": "The volume that VASP's r²SCAN+rVV10 gave after the learned potential's quench.", "known_error": "It was 4% from the measured density (root mean square) in 45 oxide glasses and dense films.", "g_per_cm3": 6.21}, "thermal_conductivity": {"method": "Calculated by the harmonic theory of Allen and Feldman, in r²SCAN+rVV10 without spin, by our plane-wave PAW DFT code. That relaxed the cell's atoms again at its volume, to 0.003 eV/Å, and found its force constants by perturbation theory, at 500 eV and Γ. They were interpolated to 4×4×4 wavevectors, with the long-ranged forces of the Born charges. A mode's diffusivity sums its couplings to the others by the heat flux, and we gave that sum's delta function a Gaussian's standard deviation of 0.99 meV, which is four spacings of the lower half of the modes. The modes have Bose–Einstein statistics, and the structure is frozen at every temperature. Anharmonicity, the long free paths of sound waves, any electrons' heat and a film's interfaces are left out.", "known_error": "It usually reads low, and it failed its check on films. For about 55 bulk oxide glasses at room temperature, it gave a median 0.8 of the measured value, and 0.65 to 1.1 for eight in ten. About a quarter of those were measured as diffusivities, which we multiplied by our own heat capacities. For 19 oxide and nitride films the median was 0.8 too, but that range was 0.5 to 1.6, and it predicted the changes between one laboratory's films no better than assuming none. In–Zn and In–Ga–Zn oxides read 0.45 to 0.75, and no oxide of Hf or Zr could be checked. Other temperatures are nearly unchecked, and the cold values can be much lower still, as Si₃N₄'s was at 100 K.", "at_300_k_w_per_m_k": 0.754, "along_x_y_and_z_at_300_k_w_per_m_k": [0.738, 0.756, 0.767], "by_temperature_w_per_m_k": {"100 K": 0.437, "150 K": 0.567, "200 K": 0.654, "250 K": 0.713, "300 K": 0.754, "400 K": 0.803, "500 K": 0.829, "600 K": 0.845}}, "dielectric_response": {"method": "Perturbation theory in r²SCAN+rVV10 by our DFT code, on a shifted 2×2×2 mesh, with the ions' part from the harmonic modes at Γ. One soft mode can dominate that part in a cell.", "known_error": "These weren't themselves checked against measurements. In 356 oxide cells both constants were a median 2% above those of a method in VASP, whose static constant erred by about 25% against measured oxides. That one was 1.6 to 1.8 times too high for five of nine films with much La or Zr, and only 0.4 to 0.6 of the four highest measured constants, those of Nb₂O₅, SrTa₂O₆, LaLuO₃ and a bismuth borate.", "electronic_dielectric_constant": 4.14, "static_dielectric_constant": 14.5, "mean_born_charges_e": {"Ga": 2.99, "In": 3.21, "O": -2.09}}, "notes_on_the_results": {"remarks": ["2 of the 6 melts showed Bragg peaks at first, and ended amorphous only when cooled again, faster."]}, "run_times": ["r²SCAN+rVV10 relaxation, perturbation theory with a field and Allen–Feldman sums in our DFT code (100 atoms): 651 s on 16 vCPUs (AMD EPYC)."]}